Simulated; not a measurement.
{"material": "amorphous Hf₇₀Ba₃₀ oxide", "nominal_atomic_percent": {"Ba": 11.11, "Hf": 25.93, "O": 62.96}, "how_its_cells_were_made": "The learned potential PET-MAD-S 1.6 cooled 6 melts of about 100 atoms (starting temperature 4400 to 4500 K) at 96 to 99 K/ps, with its pressure corrected to DFT's, to 45% of their starting temperature, and then to 300 K in a few ps. VASP, in r²SCAN+rVV10 without spin, then relaxed each glass's atoms and volume at 0 K. Springs kept the hot anions from pairing. So fast a quench leaves more disorder than a real glass has, and the composition may really crystallise or unmix.", "cell": "Number 1 of 6. One cell's values scatter about the glass's.", "atoms_in_the_cell": {"Ba": 11, "Hf": 26, "O": 63}, "structure": {"method": "A learned potential's quench, last relaxed in r²SCAN+rVV10 by our DFT code.", "cubic_cell_side_angstrom": 11.554, "positions_angstrom": {"Ba": [[11.17, 7.3, 10.83], [3.03, 5.22, 10.93], [2.22, 7.25, 2.86], [10.59, 1.03, 6.09], [4.27, 9.15, 7.13], [2.69, 10.08, 11.08], [6.96, 4.9, 0.89], [5.91, 4.74, 8.19], [1.4, 11.45, 3.08], [7.88, 3.29, 4.53], [11.28, 3.65, 2.03]], "Hf": [[10.75, 5.15, 5.37], [8.43, 9.26, 1.06], [5.56, 8.53, 3.07], [4.81, 1.93, 11.12], [6.27, 10.53, 10.05], [9.4, 6.03, 8.15], [5.0, 11.43, 2.21], [7.34, 0.52, 7.66], [0.58, 10.26, 8.48], [4.1, 2.83, 2.58], [4.66, 5.35, 4.76], [3.55, 1.18, 8.33], [7.84, 1.48, 1.62], [7.92, 10.45, 4.18], [7.9, 6.86, 5.4], [2.16, 3.09, 5.16], [9.74, 11.31, 10.52], [2.14, 6.14, 6.65], [0.84, 1.62, 10.83], [10.33, 7.44, 2.84], [9.66, 2.98, 9.21], [5.29, 7.78, 11.22], [1.11, 3.71, 8.39], [8.74, 9.13, 7.6], [5.03, 1.02, 5.16], [0.05, 8.36, 5.6]], "O": [[2.02, 8.03, 6.06], [6.09, 7.46, 1.55], [5.52, 6.06, 10.43], [11.29, 6.64, 6.88], [5.47, 0.52, 8.86], [9.0, 5.16, 6.37], [8.71, 2.02, 7.81], [3.98, 9.7, 2.46], [8.35, 10.94, 6.19], [9.09, 7.36, 1.21], [8.42, 4.68, 9.36], [7.08, 9.0, 11.08], [9.96, 10.5, 8.57], [0.19, 8.9, 3.64], [1.09, 3.58, 10.46], [4.44, 2.91, 9.38], [5.35, 11.34, 0.1], [4.08, 0.21, 6.58], [3.74, 0.85, 3.6], [6.53, 5.41, 5.44], [3.76, 1.2, 1.24], [2.25, 3.32, 3.08], [5.85, 10.88, 4.4], [5.23, 4.52, 3.02], [11.42, 2.06, 8.5], [0.68, 1.39, 1.15], [4.14, 6.13, 6.75], [1.17, 1.46, 4.94], [0.12, 6.52, 4.31], [6.78, 10.13, 2.24], [10.82, 4.61, 8.65], [2.6, 5.24, 4.86], [8.64, 11.42, 0.72], [10.03, 9.53, 11.4], [10.13, 1.85, 10.8], [1.17, 8.69, 9.36], [7.7, 7.22, 7.38], [3.44, 7.64, 0.3], [0.84, 4.28, 6.35], [2.79, 1.17, 10.31], [9.63, 7.84, 8.89], [2.4, 11.03, 8.39], [9.17, 9.3, 3.0], [4.39, 3.56, 0.67], [2.53, 2.61, 7.31], [0.13, 10.12, 6.5], [6.94, 9.95, 8.07], [9.16, 6.14, 3.95], [6.74, 2.23, 0.07], [9.46, 8.39, 5.81], [4.5, 7.21, 4.07], [0.09, 6.52, 1.64], [6.07, 1.65, 2.76], [8.69, 3.16, 1.96], [0.27, 11.3, 10.26], [8.49, 0.66, 3.54], [4.75, 9.18, 9.78], [6.52, 1.74, 6.3], [10.51, 3.43, 4.5], [7.92, 0.18, 9.68], [2.09, 5.45, 8.54], [4.25, 3.04, 4.98], [6.97, 8.43, 4.54]]}}, "density": {"method": "The volume that VASP's r²SCAN+rVV10 gave after the learned potential's quench.", "known_error": "It was 4% from the measured density (root mean square) in 45 oxide glasses and dense films.", "g_per_cm3": 7.71}, "thermal_conductivity": {"method": "Calculated by the harmonic theory of Allen and Feldman, in r²SCAN+rVV10 without spin, by our plane-wave PAW DFT code. That relaxed the cell's atoms again at its volume, to 0.003 eV/Å, and found its force constants by perturbation theory, at 500 eV and Γ. They were interpolated to 4×4×4 wavevectors, with the long-ranged forces of the Born charges. A mode's diffusivity sums its couplings to the others by the heat flux, and we gave that sum's delta function a Gaussian's standard deviation of 0.95 meV, which is four spacings of the lower half of the modes. The modes have Bose–Einstein statistics, and the structure is frozen at every temperature. Anharmonicity, the long free paths of sound waves, any electrons' heat and a film's interfaces are left out.", "known_error": "It usually reads low, and it failed its check on films. For about 55 bulk oxide glasses at room temperature, it gave a median 0.8 of the measured value, and 0.65 to 1.1 for eight in ten. About a quarter of those were measured as diffusivities, which we multiplied by our own heat capacities. For 19 oxide and nitride films the median was 0.8 too, but that range was 0.5 to 1.6, and it predicted the changes between one laboratory's films no better than assuming none. In–Zn and In–Ga–Zn oxides read 0.45 to 0.75, and no oxide of Hf or Zr could be checked. Other temperatures are nearly unchecked, and the cold values can be much lower still, as Si₃N₄'s was at 100 K.", "at_300_k_w_per_m_k": 0.598, "along_x_y_and_z_at_300_k_w_per_m_k": [0.567, 0.627, 0.601], "by_temperature_w_per_m_k": {"100 K": 0.334, "150 K": 0.433, "200 K": 0.508, "250 K": 0.561, "300 K": 0.598, "400 K": 0.644, "500 K": 0.67, "600 K": 0.685}}, "dielectric_response": {"method": "Perturbation theory in r²SCAN+rVV10 by our DFT code, on a shifted 2×2×2 mesh, with the ions' part from the harmonic modes at Γ. One soft mode can dominate that part in a cell.", "known_error": "These weren't themselves checked against measurements. In 356 oxide cells both constants were a median 2% above those of a method in VASP, whose static constant erred by about 25% against measured oxides. That one was 1.6 to 1.8 times too high for five of nine films with much La or Zr, and only 0.4 to 0.6 of the four highest measured constants, those of Nb₂O₅, SrTa₂O₆, LaLuO₃ and a bismuth borate.", "electronic_dielectric_constant": 3.78, "static_dielectric_constant": 16.5, "mean_born_charges_e": {"Ba": 2.81, "Hf": 4.54, "O": -2.36}}, "run_times": ["r²SCAN+rVV10 relaxation, perturbation theory with a field and Allen–Feldman sums in our DFT code (100 atoms): 945 s on 16 vCPUs (AMD EPYC)."]}